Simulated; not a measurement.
{"material": "amorphous SiO₂/largely crystalline HfO₂ with an oxide layer of Ga, at 10.9×10¹⁴ cations/cm²", "family": "thinner and thicker dipole layers between amorphous silica and largely crystalline hafnia", "design": {"dopant": "Ga", "codopant": null, "share": 50, "cations": 12}, "added_cations_1e14_per_cm2": {"Ga": 10.88}, "method": "Learned potentials made this structure. NEP89 quenched the two films, and PET-MAD relaxed them, and then, with every mass set to 25 u, melted the middle of the stack at 5000 K, held it at 3200 K for 4.5 ps, cooled it to 1400 K in 9 ps and then to 100 K, and relaxed it. r²SCAN at 500 eV (PAW, Γ point, dipole correction) then relaxed it for up to 12 steps, towards 0.12 eV/Å. Atoms tagged 0 stayed where the potentials put them, and those tagged 2 moved as one body. The undoped stacks' and crystalline oxides' values were calculated beforehand in the DFT code, with the same PAW files. A threshold shift is the vacuum step of a blank, which is the same stack with a layer of HfO₂, less this stack's. The blank's layer has as many cations as this one. What HSE06 adds to the blank is taken from a blank with eight. No cell was tested for whether bonds still join the silica to the hafnia.", "check_against_measurements": "At this dose the method failed its check. With La, Al and Y, mean shifts from the blank were 0.37 V off, where predicting no shift gives 0.29, though the three came out in the measured order. From the stack with no layer, which wasn't the check's zero, they were 0.20 V off. The measured values were interpolated or scaled from other doses, and the other elements and quantities are unchecked at this one. No measured shift was compared for Ga.", "limits": "There is no silicon channel, gate metal or fixed charge, and the layer was put at the interface by hand. The potentials have no explicit long-range electrostatics. PET-MAD's energies favour large dipoles more than r²SCAN's do, so it probably exaggerates differences between layers. The slab's free faces can set its gap. The melt's height is fixed by an assumed volume for each oxide, which the added thickness mostly repeats.", "note": "This is one small glass. Its step scatters from glass to glass by 0.6 to 1.2 V, depending on the layer, so only the mean of many is a prediction. A state's shares are as the DFT code divides it among the atoms, and another division would give other shares.", "zero_of_the_shifts": "The blank only adds HfO₂ to HfO₂, which should shift nothing, yet its vacuum step lies 0.41 ± 0.05 V from that of the stack with no layer, for an unknown cause. So the zero of these shifts is unsure by about that much, and those from the blank were mostly more negative than the measured ones.", "threshold_shift_of_all_cells_V": {"mean": 0.132, "standard_error": 0.076, "cells": 128, "mean_from_the_stack_with_no_layer": 0.542}, "r2SCAN": {"vacuum_step_hafnia_less_silica_eV": -1.119, "slab_gap_eV": 3.722, "highest_filled_state_shares": {"Si": 0.0, "O": 0.94, "Hf": 0.05, "Ga": 0.01}, "lowest_empty_state_shares": {"Si": 0.04, "O": 0.58, "Hf": 0.08, "Ga": 0.3}, "threshold_shift_V": -0.957, "largest_force_left_eV_per_angstrom": 0.181, "dopants": {"Ga": {"effective_coordination_number": 4.31, "oxygen_bond_angstrom": 1.889, "share_of_its_oxygens_on_Si": 0.27, "share_of_its_oxygens_on_Hf": 0.67}}, "Si_O_Si_bridges": 40, "oxygens_on_one_Si": 16, "O_O_bonds": 0}, "structure_from_the_learned_potentials": {"cell_angstrom": [10.5, 10.5, 30.0], "elements": "Si Si Si O O Si O Si O O O O O Si O Si O Si O O O Si O O Si O O O O O Si Si Si O Si Si O Si O O O O Si O Si O O O O O Si Si O O O Si Si O O O Si O O Si O O O O O O O O Hf O O O Hf O O O O O O O O O O O Hf Hf O O O O Hf O Hf Hf Hf Hf Hf O O O O Hf O Hf O Hf Hf O O O O Hf O O Hf O Hf Hf Hf O O Hf Hf O Hf Hf O O O O Hf O O O O O O O O O O O Ga Ga O Ga O Ga Ga O O O O O Ga Ga O O O Ga O Ga Ga O O Ga O O O Ga", "tags": "100000100111101010100010000011111100110000011010001111111110111101101000122212212212222111111221112121211212122211211122211221112212212111221221111111111111111111111111111111", "positions_angstrom": [[4.535, 7.431, 11.674], [4.351, 6.326, 9.052], [2.448, 8.462, 8.203], [2.838, 4.144, 6.363], [7.627, 9.33, 5.505], [5.653, 1.527, 7.952], [5.348, 0.513, 9.172], [7.677, 0.293, 6.2], [6.146, 0.677, 6.633], [0.95, 1.73, 11.072], [8.741, 7.639, 12.837], [3.927, 6.343, 10.622], [7.257, 9.213, 11.532], [7.079, 5.138, 6.305], [3.492, 8.035, 12.783], [1.261, 4.443, 6.613], [1.83, 4.105, 10.908], [0.442, 7.311, 6.554], [4.845, 8.715, 10.665], [1.574, 8.473, 6.82], [0.241, 3.421, 5.812], [9.214, 2.897, 6.128], [9.213, 2.269, 12.481], [8.537, 1.519, 5.469], [8.112, 7.9, 6.135], [5.745, 7.101, 8.894], [7.882, 7.853, 7.756], [10.353, 6.924, 8.004], [9.863, 3.688, 10.304], [0.616, 5.276, 16.433], [0.124, 7.481, 9.54], [0.681, 5.812, 14.832], [8.32, 7.973, 11.304], [0.372, 6.086, 10.301], [7.291, 6.694, 8.745], [4.309, 4.074, 7.042], [10.262, 4.994, 13.819], [9.086, 10.398, 17.651], [3.362, 9.729, 8.551], [4.557, 2.524, 7.354], [8.149, 4.062, 5.744], [8.451, 0.153, 7.617], [8.473, 1.536, 8.486], [9.608, 8.418, 10.395], [4.297, 9.994, 9.836], [7.405, 5.312, 7.897], [1.445, 8.395, 9.468], [3.285, 7.091, 8.117], [7.002, 2.208, 8.556], [9.685, 7.836, 5.701], [6.592, 10.007, 12.801], [9.896, 2.199, 10.949], [7.818, 6.751, 10.287], [4.332, 0.678, 17.832], [2.174, 5.914, 14.293], [4.103, 8.523, 14.224], [4.231, 1.132, 12.138], [9.046, 1.233, 9.98], [3.499, 0.318, 10.95], [4.376, 4.826, 8.476], [2.016, 2.78, 11.829], [7.87, 10.278, 13.821], [2.992, 9.288, 15.169], [0.668, 4.569, 9.852], [0.984, 4.418, 8.232], [3.653, 2.623, 11.855], [9.168, 2.426, 15.139], [9.368, 2.627, 7.726], [9.081, 6.606, 18.041], [7.318, 6.586, 5.571], [1.026, 5.926, 5.975], [5.529, 4.662, 6.116], [0.784, 9.743, 20.286], [3.839, 6.404, 22.709], [6.327, 1.158, 24.468], [3.84, 9.904, 22.71], [4.15, 3.054, 20.155], [6.369, 6.405, 22.511], [1.122, 6.4, 22.532], [6.045, 2.703, 19.286], [6.326, 4.656, 24.465], [3.527, 1.15, 24.528], [9.111, 2.98, 19.329], [8.766, 8.152, 24.531], [1.081, 4.651, 24.488], [6.326, 8.161, 24.461], [9.096, 2.897, 22.716], [3.958, 6.327, 19.662], [7.579, 9.875, 20.614], [8.959, 8.404, 14.7], [0.846, 6.312, 19.157], [1.051, 8.624, 17.574], [5.156, 8.265, 20.901], [6.368, 9.911, 22.507], [2.378, 6.402, 24.111], [7.927, 1.116, 17.612], [9.246, 6.391, 20.095], [9.418, 2.731, 17.37], [10.214, 1.149, 23.011], [2.589, 9.811, 17.212], [7.619, 9.902, 24.096], [7.696, 7.679, 20.402], [1.123, 9.902, 22.53], [2.246, 0.009, 19.152], [4.314, 1.128, 20.838], [2.378, 2.9, 24.111], [2.337, 1.125, 16.211], [10.211, 4.649, 23.014], [10.314, 0.899, 17.315], [7.619, 6.402, 24.098], [2.378, 9.902, 24.112], [9.096, 9.9, 22.714], [10.274, 8.044, 20.932], [2.444, 8.446, 20.582], [6.371, 2.9, 22.508], [0.556, 3.087, 20.238], [0.757, 3.318, 18.184], [9.256, 9.825, 19.198], [7.619, 2.899, 24.097], [3.526, 8.152, 24.528], [4.958, 4.654, 22.992], [2.196, 6.399, 20.574], [6.039, 6.382, 20.347], [1.123, 2.896, 22.529], [3.842, 2.903, 22.712], [1.865, 0.752, 14.356], [4.142, 9.773, 19.886], [0.012, 7.295, 15.221], [4.956, 8.155, 22.99], [4.959, 1.154, 22.991], [5.121, 4.6, 20.967], [1.082, 8.153, 24.488], [8.765, 4.649, 24.529], [7.91, 4.23, 16.801], [10.212, 8.152, 23.013], [7.654, 5.024, 20.32], [6.138, 6.438, 18.166], [0.266, 1.146, 20.854], [1.083, 1.153, 24.488], [8.769, 1.148, 24.53], [10.24, 4.761, 20.964], [9.096, 6.401, 22.719], [3.525, 4.653, 24.526], [6.176, 10.165, 19.299], [5.781, 6.747, 12.478], [7.275, 4.259, 13.945], [3.586, 5.436, 15.327], [9.23, 1.017, 13.944], [8.771, 9.31, 16.505], [7.6, 6.082, 17.055], [0.053, 10.282, 14.184], [4.341, 6.873, 17.926], [8.999, 3.768, 13.79], [2.341, 4.144, 20.472], [2.978, 3.654, 15.808], [5.706, 2.206, 16.329], [5.375, 4.969, 15.327], [3.498, 3.277, 18.295], [7.531, 3.022, 20.404], [6.115, 1.235, 18.092], [3.037, 5.976, 17.073], [5.546, 9.252, 13.796], [4.023, 8.663, 18.063], [6.21, 6.224, 14.193], [7.572, 6.945, 15.346], [0.362, 6.945, 17.41], [3.853, 2.242, 16.736], [5.846, 0.857, 12.234], [3.597, 0.603, 13.504], [2.118, 4.294, 17.366], [7.83, 1.244, 20.948], [1.544, 2.467, 13.375], [4.625, 7.22, 15.053], [6.591, 3.604, 15.574]]}, "structure_after_r2SCAN": {"cell_angstrom": [10.5, 10.5, 30.0], "elements": "Si Si Si O O Si O Si O O O O O Si O Si O Si O O O Si O O Si O O O O O Si Si Si O Si Si O Si O O O O Si O Si O O O O O Si Si O O O Si Si O O O Si O O Si O O O O O O O O Hf O O O Hf O O O O O O O O O O O Hf Hf O O O O Hf O Hf Hf Hf Hf Hf O O O O Hf O Hf O Hf Hf O O O O Hf O O Hf O Hf Hf Hf O O Hf Hf O Hf Hf O O O O Hf O O O O O O O O O O O Ga Ga O Ga O Ga Ga O O O O O Ga Ga O O O Ga O Ga Ga O O Ga O O O Ga", "tags": "100000100111101010100010000011111100110000011010001111111110111101101000122212212212222111111221112121211212122211211122211221112212212111221221111111111111111111111111111111", "positions_angstrom": [[4.646, 7.462, 11.591], [4.351, 6.326, 9.052], [2.448, 8.462, 8.203], [2.838, 4.144, 6.363], [7.627, 9.33, 5.505], [5.653, 1.527, 7.952], [5.257, 0.602, 9.21], [7.677, 0.293, 6.2], [6.146, 0.677, 6.633], [1.133, 1.81, 10.66], [8.797, 7.63, 12.642], [3.958, 6.349, 10.624], [7.296, 9.271, 11.372], [7.079, 5.138, 6.305], [3.68, 8.018, 12.765], [1.261, 4.443, 6.613], [1.926, 4.23, 10.763], [0.442, 7.311, 6.554], [4.876, 8.729, 10.569], [1.574, 8.473, 6.82], [0.241, 3.421, 5.812], [9.214, 2.897, 6.128], [9.449, 2.26, 12.288], [8.537, 1.519, 5.469], [8.112, 7.9, 6.135], [5.745, 7.101, 8.894], [7.882, 7.853, 7.756], [10.353, 6.924, 8.004], [9.903, 3.744, 10.255], [0.792, 5.296, 16.029], [0.126, 7.522, 9.511], [0.934, 5.902, 14.483], [8.339, 8.035, 11.158], [0.341, 6.15, 10.312], [7.291, 6.694, 8.745], [4.309, 4.074, 7.042], [10.46, 5.174, 13.44], [9.194, 10.47, 17.277], [3.362, 9.729, 8.551], [4.557, 2.524, 7.354], [8.149, 4.062, 5.744], [8.451, 0.153, 7.617], [8.473, 1.536, 8.486], [9.594, 8.522, 10.246], [4.254, 10.032, 9.867], [7.405, 5.312, 7.897], [1.469, 8.398, 9.478], [3.285, 7.091, 8.117], [7.002, 2.208, 8.556], [9.685, 7.836, 5.701], [6.711, 10.108, 12.647], [10.061, 2.214, 10.754], [7.879, 6.741, 10.241], [4.483, 0.742, 17.057], [2.41, 5.992, 13.906], [4.279, 8.611, 14.162], [4.443, 1.312, 12.062], [9.12, 1.218, 9.925], [3.576, 0.244, 11.16], [4.376, 4.826, 8.476], [2.194, 2.82, 11.489], [8.028, 10.34, 13.606], [3.071, 9.502, 14.827], [0.681, 4.658, 9.815], [0.984, 4.418, 8.232], [3.83, 2.682, 11.428], [9.416, 2.515, 14.828], [9.368, 2.627, 7.726], [9.308, 6.69, 17.629], [7.318, 6.586, 5.571], [1.026, 5.926, 5.975], [5.529, 4.662, 6.116], [0.904, 9.721, 19.702], [4.009, 6.41, 22.208], [6.496, 1.164, 23.967], [4.009, 9.91, 22.209], [4.329, 3.065, 19.637], [6.539, 6.411, 22.01], [1.292, 6.406, 22.031], [6.195, 2.723, 18.756], [6.496, 4.662, 23.964], [3.697, 1.157, 24.027], [9.28, 2.988, 18.908], [8.936, 8.158, 24.03], [1.251, 4.657, 23.987], [6.496, 8.167, 23.96], [9.266, 2.904, 22.215], [4.17, 6.429, 19.085], [7.639, 9.874, 20.112], [9.265, 8.516, 14.409], [1.078, 6.314, 18.716], [1.144, 8.802, 17.464], [5.357, 8.272, 20.432], [6.538, 9.917, 22.006], [2.548, 6.408, 23.61], [8.054, 1.171, 17.138], [9.416, 6.405, 19.665], [9.622, 2.811, 16.972], [10.384, 1.155, 22.51], [2.676, 10.072, 16.91], [7.789, 9.909, 23.595], [7.849, 7.68, 19.917], [1.293, 9.909, 22.029], [2.474, 0.196, 18.823], [4.528, 1.157, 20.364], [2.548, 2.906, 23.61], [2.277, 1.314, 15.816], [10.381, 4.655, 22.513], [10.462, 0.928, 16.99], [7.789, 6.408, 23.597], [2.548, 9.908, 23.611], [9.265, 9.906, 22.213], [10.422, 8.065, 20.438], [2.593, 8.462, 20.126], [6.541, 2.907, 22.007], [0.732, 3.075, 19.789], [0.949, 3.339, 17.745], [9.319, 9.863, 18.792], [7.789, 2.905, 23.596], [3.696, 8.158, 24.026], [5.127, 4.66, 22.491], [2.47, 6.381, 20.078], [6.194, 6.39, 19.799], [1.293, 2.902, 22.028], [4.012, 2.909, 22.211], [2.082, 0.775, 14.008], [4.253, 9.744, 19.561], [0.345, 7.419, 14.945], [5.126, 8.162, 22.489], [5.128, 1.16, 22.49], [5.256, 4.629, 20.453], [1.252, 8.159, 23.987], [8.935, 4.655, 24.028], [8.107, 4.334, 16.4], [10.382, 8.158, 22.512], [7.799, 5.027, 19.783], [6.312, 6.564, 17.661], [0.391, 1.128, 20.354], [1.252, 1.159, 23.987], [8.938, 1.154, 24.029], [10.404, 4.754, 20.475], [9.266, 6.407, 22.218], [3.695, 4.659, 24.025], [6.246, 10.199, 18.777], [5.983, 6.858, 12.276], [7.614, 4.352, 13.529], [3.827, 5.531, 14.94], [9.406, 1.04, 13.731], [8.914, 9.34, 16.168], [7.822, 6.19, 16.672], [0.202, 10.263, 13.889], [4.534, 7.094, 17.265], [9.349, 3.814, 13.457], [2.531, 4.154, 19.98], [3.2, 3.753, 15.302], [5.932, 2.333, 15.803], [5.632, 5.154, 14.772], [3.676, 3.246, 17.777], [7.665, 3.017, 19.911], [6.229, 1.249, 17.561], [3.19, 5.984, 16.683], [5.645, 9.396, 13.645], [4.059, 8.816, 17.699], [6.835, 6.112, 13.674], [7.867, 7.005, 14.979], [0.603, 7.046, 17.047], [4.063, 2.329, 16.111], [6.042, 0.973, 12.035], [3.98, 1.172, 13.574], [2.321, 4.314, 16.926], [7.916, 1.242, 20.446], [1.683, 2.462, 12.99], [4.682, 7.473, 15.228], [6.795, 3.758, 15.184]]}, "run_times": ["melt and quench of 2 cells with the learned potential PET-MAD, 64 runs (174 atoms): 2,351 to 6,699 s each on 4 vCPUs (AMD EPYC, Intel Xeon).", "r²SCAN relaxation, 128 runs (174 atoms): 99 to 1,350 s each on 16 vCPUs (AMD EPYC, Intel Xeon).", "HSE06 single point, 4 runs (174 atoms): 418 to 975 s each on 16 vCPUs (AMD EPYC, Intel Xeon)."]}